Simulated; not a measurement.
{"formula": "ScNb5Ru6", "space_group": "P2/m", "property": "orbital make-up of the electronic states", "method": {"name": "r²SCAN, with Löwdin's projections of the states", "program": "our DFT code", "known_error": "In our tests on 61 crystals, our DFT code and VASP agreed within 0.05 eV on a centre and 1 point on a share nine times in ten, but another choice of orbitals often changes a share by 10 to 60% of itself, and typically moves a centre by 0.1 eV, or by 0.3 for an early metal's d and 0.7 for a metal's p."}, "notes": ["Our DFT code projects the states on free atoms' orbitals, made orthogonal by Löwdin's method, and our own script averages over energy, so counts and shares are approximate.", "A shell's centre is the mean energy of the middle 80% of its filled states, over all its element's atoms, and its marks are the means around their 10% and 90% points. Its count includes its share of the bonds, so a formally empty shell has one too.", "Energies are from the Fermi level, and states are counted down to −12 eV, or −17 for Sc 3d and Nb 4d. A shell may have gaps between its marks, so its centre is a mean and needn't be a level. Weight in a distant band can pull a mark far out, and the centre too.", "Densities of states are of both spins, and are converged to about 5%, except beside narrow peaks and in dips. Those at the Fermi level are averaged over about 0.1 eV, so beside a steep edge they take in its tail.", "The rest of the states lies in shells that aren't named, such as most elements' outer s, or in no orbital, as between the atoms. Most metals' empty p shells aren't projected on, so their neighbours' counts and shares take in part of that weight.", "The d shell of Sc is wide enough to take in part of the neighbours' states, so its weight in the filled states and at the Fermi level can be too high."], "structure": {"cell": {"a": 4.483, "b": 6.187, "c": 7.08, "beta": 105.15}, "sites": [["Sc", "1a", 0, 0, 0], ["Nb", "1b", 0, 0.5, 0], ["Nb", "2m", 0.3511, 0, 0.6605], ["Nb", "2n", 0.3486, 0.5, 0.6567], ["Ru", "2j", 0.5, 0.2537, 0], ["Ru", "4o", 0.1363, 0.251, 0.3201]], "relaxed_in": "r²SCAN", "starting_structure": "a calculated one from the Alexandria database"}, "values": {"filled_shells": {"Sc 3d": {"electrons_per_atom": 1.8, "centre_eV": -2.84, "lower_mark_eV": -4.7, "upper_mark_eV": -1.1}, "Nb 4d": {"electrons_per_atom": 4.0, "centre_eV": -3.13, "lower_mark_eV": -5.0, "upper_mark_eV": -0.7}, "Ru 4d": {"electrons_per_atom": 7.3, "centre_eV": -3.08, "lower_mark_eV": -4.7, "upper_mark_eV": -1.3}}, "states_at_the_fermi_level_per_eV_per_atom": 0.8, "mean_states_per_eV_per_atom_in_ranges_from_the_fermi_level": {"−1.5 to 0 eV": 0.58, "−0.3 to 0 eV": 0.76, "0 to 0.3 eV": 0.77, "0 to 1.5 eV": 1.16}, "shares_at_the_fermi_level_percent": {"Nb 4d": 50, "Ru 4d": 39, "Sc 3d": 2, "the rest": 10}, "states_at_the_fermi_level_per_eV_per_atom_of_its_element": {"Sc 3d": 0.17, "Nb 4d": 0.95, "Ru 4d": 0.63}}, "ground_state": {"method": "r²SCAN", "program": "our DFT code", "energy_above_hull_meV_per_atom": 51, "magnetic_order": "none"}, "notes_on_the_results": {"notes": ["Within 1.5 eV of the Fermi level the density of states, per eV and atom and averaged over about 0.1 eV, is highest (1.59) at +1.45 eV. Within 1.5 eV of the Fermi level it is lowest (0.34) at −0.75 eV."]}, "run_times": {"this_property": ["Our DFT code, r²SCAN single point with density of states (12 atoms, 240 k-points, 1,650-point k-mesh for the density of states): 53 s on 16 vCPUs (AMD EPYC)."]}}